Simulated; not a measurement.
{"material": "amorphous Ta₀.₈Ca₀.₂O₁.₆N₀.₄ on GaN", "family": "amorphous insulators on GaN and silicon carbide", "design": {"channel": "GaN", "host": "Ta", "guest": "Ca", "share": 0.2, "nitrogen": 0.2}, "what": "one periodic stack of amorphous Ta₀.₈Ca₀.₂O₁.₆N₀.₄ and GaN(0001), with two interfaces", "formula": "Ca7Ga120Ta28H18N136O62", "method": "Quenched from the melt with the learned potential PET-MAD, and partly relaxed in r²SCAN with the channel's inner planes held. The barriers use this stack's line-up, HSE06 edges for the channel, and dielectric-dependent PBE0 edges for the vibrating glass. The channel is two mirrored halves, whose backs are capped with hydrogen and face each other across a gap.", "check_against_measurements": {"summary": "Barriers for holes were compared with 18 photoemission values from three groups, mostly of simple oxides on GaN. A change of insulator within one group's values was 0.63 eV off, against 1.03 eV for predicting no change, but among the metal oxides alone it was hardly better than predicting no change. Barriers for electrons failed the same check (1.6 eV off, no better than no change), and oxynitrides, the interface's own dipole and the other properties are unchecked.", "properties": {"barrier for holes": {"bar": "missed, with an error in a change of 0.63 eV, where 0.5 was allowed and predicting no change gives 1.03", "least_change_taken_as_resolved": "0.65 eV"}}, "failed": {"barrier for electrons": "an error in a change of 1.63 eV, against a bar of 0.50 and 1.60 for predicting no change"}}, "known_limit": "Against 12 measured cases on GaN and SiC, ten of this method's conduction edges were within about 0.8 eV, as often high as low. MgO's was about 3 eV too low, and that of an oxide of Al and Ti 1.5 eV too high. So a change in the barrier for electrons between insulators was no better than predicting none.", "caveats": ["By our own rule, a cell is partly crystallised if its cations' strongest Bragg peak is over half a perfect crystal's. Glassy ones have 0.15 to 0.4 of it, and some lie between.", "The hybrid's gaps of these glasses can miss those of real films by about 2 eV either way. Silica's is 9.9 eV against a measured 8.9 (Afanas'ev and Stesmans, 2000), and MgO's barriers on GaN are 2.3 eV for holes and 0.1 for electrons, against a measured 1.2 and 2.8 (Supardan and colleagues, 2019)."], "against_photoemission": "This very pair wasn't compared. In the check's Ta₂O₅ on GaN, the insulator's conduction edge over the channel's valence edge is 0.78 eV above one group's measured value, and the barrier for holes is 0.44 eV above one group's measured value. Nitrogen moves the valence edge, and this design may miss by another amount.", "quench_ps": 13.8, "partly_crystallised": false, "strongest_bragg_peak_of_the_cations": 0.33, "barriers_ev": {"electrons": 0.87, "holes": 0.39}, "r2scan_gap_at_one_k_point_ev": 2.405, "largest_force_left_ev_angstrom": 0.124, "structure_from_learned_potential": {"lattice_angstrom": [[9.567, 5.524, 0.0], [-9.567, 5.524, 0.0], [0.0, 0.0, 46.787]], "sites_fractional": [["Ga", 0.9978, 0.495, 0.597], ["Ga", 0.1677, 0.8309, 0.5991], ["Ga", 0.9988, 0.9929, 0.5979], ["Ga", 0.1643, 0.3298, 0.5999], ["Ga", 0.3301, 0.6615, 0.6042], ["Ga", 0.332, 0.1645, 0.5987], ["Ga", 0.5037, 0.4983, 0.6016], ["Ga", 0.6708, 0.8269, 0.6003], ["Ga", 0.5015, 0.0007, 0.6], ["Ga", 0.6665, 0.3307, 0.599], ["Ga", 0.8384, 0.6656, 0.5952], ["Ga", 0.833, 0.1609, 0.5982], ["N", 0.1691, 0.6637, 0.5858], ["N", 0.335, 0.998, 0.5855], ["N", 0.166, 0.1652, 0.5854], ["N", 0.335, 0.4982, 0.5885], ["N", 0.4999, 0.8293, 0.5889], ["N", 0.4992, 0.3327, 0.5861], ["N", 0.6658, 0.6608, 0.5852], ["N", 0.8315, 0.9925, 0.585], ["N", 0.6679, 0.1644, 0.5857], ["N", 0.831, 0.4943, 0.5847], ["N", 0.0043, 0.8319, 0.5838], ["N", 0.9998, 0.3292, 0.5852], ["Ga", 0.1681, 0.6669, 0.5444], ["Ga", 0.3337, 0.9997, 0.5441], ["Ga", 0.1668, 0.1669, 0.544], ["Ga", 0.3339, 0.5004, 0.5455], ["Ga", 0.4995, 0.8323, 0.5456], ["Ga", 0.4999, 0.334, 0.5444], ["Ga", 0.6655, 0.6658, 0.5438], ["Ga", 0.8328, 0.9985, 0.5438], ["Ga", 0.6666, 0.1662, 0.5441], ["Ga", 0.8327, 0.4986, 0.5432], ["Ga", 0.0014, 0.8339, 0.543], ["Ga", 0.0003, 0.3326, 0.5437], ["N", 0.0, 0.5, 0.5305], ["N", 0.1667, 0.8333, 0.5305], ["N", 0.0, 0.0, 0.5305], ["N", 0.1667, 0.3333, 0.5305], ["N", 0.3333, 0.6667, 0.5305], ["N", 0.3333, 0.1667, 0.5305], ["N", 0.5, 0.5, 0.5305], ["N", 0.6667, 0.8333, 0.5305], ["N", 0.5, 0.0, 0.5305], ["N", 0.6667, 0.3333, 0.5305], ["N", 0.8333, 0.6667, 0.5305], ["N", 0.8333, 0.1667, 0.5305], ["Ga", 0.0, 0.5, 0.4887], ["Ga", 0.1667, 0.8333, 0.4887], ["Ga", 0.0, 0.0, 0.4887], ["Ga", 0.1667, 0.3333, 0.4887], ["Ga", 0.3333, 0.6667, 0.4887], ["Ga", 0.3333, 0.1667, 0.4887], ["Ga", 0.5, 0.5, 0.4887], ["Ga", 0.6667, 0.8333, 0.4887], ["Ga", 0.5, 0.0, 0.4887], ["Ga", 0.6667, 0.3333, 0.4887], ["Ga", 0.8333, 0.6667, 0.4887], ["Ga", 0.8333, 0.1667, 0.4887], ["N", 0.1667, 0.6667, 0.475], ["N", 0.3333, 1.0, 0.475], ["N", 0.1667, 0.1667, 0.475], ["N", 0.3333, 0.5, 0.475], ["N", 0.5, 0.8333, 0.475], ["N", 0.5, 0.3333, 0.475], ["N", 0.6667, 0.6667, 0.475], ["N", 0.8333, 1.0, 0.475], ["N", 0.6667, 0.1667, 0.475], ["N", 0.8333, 0.5, 0.475], ["N", 0.0, 0.8333, 0.475], ["N", 1.0, 0.3333, 0.475], ["Ga", 0.1667, 0.6667, 0.4332], ["Ga", 0.3333, 1.0, 0.4332], ["Ga", 0.1667, 0.1667, 0.4332], ["Ga", 0.3333, 0.5, 0.4332], ["Ga", 0.5, 0.8333, 0.4332], ["Ga", 0.5, 0.3333, 0.4332], ["Ga", 0.6667, 0.6667, 0.4332], ["Ga", 0.8333, 1.0, 0.4332], ["Ga", 0.6667, 0.1667, 0.4332], ["Ga", 0.8333, 0.5, 0.4332], ["Ga", 0.0, 0.8333, 0.4332], ["Ga", 1.0, 0.3333, 0.4332], ["N", 0.0, 0.5, 0.4195], ["N", 0.1667, 0.8333, 0.4195], ["N", 0.0, 0.0, 0.4195], ["N", 0.1667, 0.3333, 0.4195], ["N", 0.3333, 0.6667, 0.4195], ["N", 0.3333, 0.1667, 0.4195], ["N", 0.5, 0.5, 0.4195], ["N", 0.6667, 0.8333, 0.4195], ["N", 0.5, 0.0, 0.4195], ["N", 0.6667, 0.3333, 0.4195], ["N", 0.8333, 0.6667, 0.4195], ["N", 0.8333, 0.1667, 0.4195], ["Ga", 0.0, 0.5, 0.3776], ["Ga", 0.1667, 0.8333, 0.3776], ["Ga", 0.0, 0.0, 0.3776], ["Ga", 0.1667, 0.3333, 0.3776], ["Ga", 0.3333, 0.6667, 0.3776], ["Ga", 0.3333, 0.1667, 0.3776], ["Ga", 0.5, 0.5, 0.3776], ["Ga", 0.6667, 0.8333, 0.3776], ["Ga", 0.5, 0.0, 0.3776], ["Ga", 0.6667, 0.3333, 0.3776], ["Ga", 0.8333, 0.6667, 0.3776], ["Ga", 0.8333, 0.1667, 0.3776], ["N", 0.1667, 0.6667, 0.364], ["N", 0.3333, 1.0, 0.364], ["N", 0.1667, 0.1667, 0.364], ["N", 0.3333, 0.5, 0.364], ["N", 0.5, 0.8333, 0.364], ["N", 0.5, 0.3333, 0.364], ["N", 0.6667, 0.6667, 0.364], ["N", 0.8333, 1.0, 0.364], ["N", 0.6667, 0.1667, 0.364], ["N", 0.8333, 0.5, 0.364], ["N", 0.0, 0.8333, 0.364], ["N", 1.0, 0.3333, 0.364], ["H", 0.3333, 1.0, 0.3422], ["H", 0.1667, 0.1667, 0.3422], ["H", 0.3333, 0.5, 0.3422], ["H", 0.5, 0.8333, 0.3422], ["H", 0.6667, 0.6667, 0.3422], ["H", 0.6667, 0.1667, 0.3422], ["H", 0.8333, 0.5, 0.3422], ["H", 0.0, 0.8333, 0.3422], ["H", 1.0, 0.3333, 0.3422], ["Ga", 0.9976, 0.5013, 0.0016], ["Ga", 0.1645, 0.8338, 0.0022], ["Ga", 0.9963, 0.0048, 0.9997], ["Ga", 0.1645, 0.3329, 0.001], ["Ga", 0.3367, 0.6718, 0.9996], ["Ga", 0.3306, 0.1679, 0.0003], ["Ga", 0.4992, 0.5038, 0.9992], ["Ga", 0.6689, 0.8352, 0.0021], ["Ga", 0.4969, 0.0042, 0.9988], ["Ga", 0.6622, 0.3354, 0.0005], ["Ga", 0.8346, 0.6703, 0.0012], ["Ga", 0.8281, 0.1667, 0.0005], ["N", 0.1674, 0.6674, 0.0141], ["N", 0.3311, 0.0019, 0.0147], ["N", 0.1645, 0.1681, 0.0137], ["N", 0.3329, 0.5021, 0.0135], ["N", 0.4998, 0.8384, 0.0134], ["N", 0.4957, 0.3362, 0.0135], ["N", 0.6659, 0.6659, 0.0146], ["N", 0.8316, 0.0036, 0.0153], ["N", 0.6627, 0.1695, 0.0135], ["N", 0.8319, 0.5009, 0.0142], ["N", 0.9986, 0.8384, 0.0137], ["N", 0.9967, 0.3327, 0.0138], ["Ga", 0.1674, 0.6667, 0.0557], ["Ga", 0.3339, 0.0007, 0.0557], ["Ga", 0.1664, 0.1665, 0.0555], ["Ga", 0.3339, 0.5005, 0.0553], ["Ga", 0.4998, 0.8344, 0.0552], ["Ga", 0.4993, 0.3339, 0.0553], ["Ga", 0.6663, 0.6661, 0.0558], ["Ga", 0.8335, 0.0007, 0.056], ["Ga", 0.6659, 0.1666, 0.0553], ["Ga", 0.833, 0.4998, 0.0558], ["Ga", 0.9997, 0.8345, 0.0556], ["Ga", 0.9993, 0.3327, 0.0556], ["N", 0.0, 0.5, 0.0692], ["N", 0.1667, 0.8333, 0.0692], ["N", 0.0, 0.0, 0.0692], ["N", 0.1667, 0.3333, 0.0692], ["N", 0.3333, 0.6667, 0.0692], ["N", 0.3333, 0.1667, 0.0692], ["N", 0.5, 0.5, 0.0692], ["N", 0.6667, 0.8333, 0.0692], ["N", 0.5, 0.0, 0.0692], ["N", 0.6667, 0.3333, 0.0692], ["N", 0.8333, 0.6667, 0.0692], ["N", 0.8333, 0.1667, 0.0692], ["Ga", 0.0, 0.5, 0.111], ["Ga", 0.1667, 0.8333, 0.111], ["Ga", 0.0, 0.0, 0.111], ["Ga", 0.1667, 0.3333, 0.111], ["Ga", 0.3333, 0.6667, 0.111], ["Ga", 0.3333, 0.1667, 0.111], ["Ga", 0.5, 0.5, 0.111], ["Ga", 0.6667, 0.8333, 0.111], ["Ga", 0.5, 0.0, 0.111], ["Ga", 0.6667, 0.3333, 0.111], ["Ga", 0.8333, 0.6667, 0.111], ["Ga", 0.8333, 0.1667, 0.111], ["N", 0.1667, 0.6667, 0.1247], ["N", 0.3333, 1.0, 0.1247], ["N", 0.1667, 0.1667, 0.1247], ["N", 0.3333, 0.5, 0.1247], ["N", 0.5, 0.8333, 0.1247], ["N", 0.5, 0.3333, 0.1247], ["N", 0.6667, 0.6667, 0.1247], ["N", 0.8333, 1.0, 0.1247], ["N", 0.6667, 0.1667, 0.1247], ["N", 0.8333, 0.5, 0.1247], ["N", 0.0, 0.8333, 0.1247], ["N", 1.0, 0.3333, 0.1247], ["Ga", 0.1667, 0.6667, 0.1665], ["Ga", 0.3333, 1.0, 0.1665], ["Ga", 0.1667, 0.1667, 0.1665], ["Ga", 0.3333, 0.5, 0.1665], ["Ga", 0.5, 0.8333, 0.1665], ["Ga", 0.5, 0.3333, 0.1665], ["Ga", 0.6667, 0.6667, 0.1665], ["Ga", 0.8333, 1.0, 0.1665], ["Ga", 0.6667, 0.1667, 0.1665], ["Ga", 0.8333, 0.5, 0.1665], ["Ga", 0.0, 0.8333, 0.1665], ["Ga", 1.0, 0.3333, 0.1665], ["N", 0.0, 0.5, 0.1802], ["N", 0.1667, 0.8333, 0.1802], ["N", 0.0, 0.0, 0.1802], ["N", 0.1667, 0.3333, 0.1802], ["N", 0.3333, 0.6667, 0.1802], ["N", 0.3333, 0.1667, 0.1802], ["N", 0.5, 0.5, 0.1802], ["N", 0.6667, 0.8333, 0.1802], ["N", 0.5, 0.0, 0.1802], ["N", 0.6667, 0.3333, 0.1802], ["N", 0.8333, 0.6667, 0.1802], ["N", 0.8333, 0.1667, 0.1802], ["Ga", 0.0, 0.5, 0.222], ["Ga", 0.1667, 0.8333, 0.222], ["Ga", 0.0, 0.0, 0.222], ["Ga", 0.1667, 0.3333, 0.222], ["Ga", 0.3333, 0.6667, 0.222], ["Ga", 0.3333, 0.1667, 0.222], ["Ga", 0.5, 0.5, 0.222], ["Ga", 0.6667, 0.8333, 0.222], ["Ga", 0.5, 0.0, 0.222], ["Ga", 0.6667, 0.3333, 0.222], ["Ga", 0.8333, 0.6667, 0.222], ["Ga", 0.8333, 0.1667, 0.222], ["N", 0.1667, 0.6667, 0.2357], ["N", 0.3333, 1.0, 0.2357], ["N", 0.1667, 0.1667, 0.2357], ["N", 0.3333, 0.5, 0.2357], ["N", 0.5, 0.8333, 0.2357], ["N", 0.5, 0.3333, 0.2357], ["N", 0.6667, 0.6667, 0.2357], ["N", 0.8333, 1.0, 0.2357], ["N", 0.6667, 0.1667, 0.2357], ["N", 0.8333, 0.5, 0.2357], ["N", 0.0, 0.8333, 0.2357], ["N", 1.0, 0.3333, 0.2357], ["H", 0.3333, 1.0, 0.2575], ["H", 0.1667, 0.1667, 0.2575], ["H", 0.3333, 0.5, 0.2575], ["H", 0.5, 0.8333, 0.2575], ["H", 0.6667, 0.6667, 0.2575], ["H", 0.6667, 0.1667, 0.2575], ["H", 0.8333, 0.5, 0.2575], ["H", 0.0, 0.8333, 0.2575], ["H", 1.0, 0.3333, 0.2575], ["O", 0.136, 0.4794, 0.9049], ["N", 0.5818, 0.6124, 0.8572], ["Ta", 0.4434, 0.6633, 0.8557], ["Ca", 0.5153, 0.9134, 0.7387], ["N", 0.9531, 0.4037, 0.7388], ["N", 0.1277, 0.9344, 0.7495], ["Ta", 0.8664, 0.4683, 0.7016], ["O", 0.625, 0.8163, 0.7612], ["Ta", 0.1613, 0.5305, 0.8076], ["Ta", 0.1678, 0.9882, 0.6602], ["Ca", 0.7279, 0.252, 0.925], ["O", 0.8263, 0.9095, 0.8033], ["Ta", 0.8448, 0.4487, 0.7736], ["O", 0.6377, 0.3084, 0.6378], ["O", 0.3735, 0.0956, 0.8067], ["N", 0.677, 0.8322, 0.9624], ["O", 0.3128, 0.1506, 0.9611], ["N", 0.947, 0.3135, 0.8584], ["O", 0.4334, 0.6792, 0.8977], ["O", 0.7574, 0.4648, 0.911], ["O", 0.5359, 0.9885, 0.7847], ["Ta", 0.8154, 0.0064, 0.94], ["O", 0.9086, 0.8114, 0.865], ["O", 0.0307, 0.6443, 0.7575], ["Ca", 0.9846, 0.9788, 0.7177], ["Ca", 0.2202, 0.2891, 0.7643], ["Ta", 0.5553, 0.3852, 0.7266], ["O", 0.4152, 0.0483, 0.7411], ["O", 0.8273, 0.5928, 0.7891], ["N", 0.6283, 0.1143, 0.8798], ["O", 0.9337, 0.0533, 0.8546], ["N", 0.0167, 0.9964, 0.6382], ["O", 0.6564, 0.6548, 0.9152], ["Ta", 0.6542, 0.7307, 0.7266], ["Ta", 0.2984, 0.9927, 0.943], ["Ta", 0.136, 0.6497, 0.6557], ["O", 0.8494, 0.6804, 0.6343], ["O", 0.5624, 0.8052, 0.7055], ["N", 0.7436, 0.448, 0.7361], ["Ta", 0.712, 0.6523, 0.6587], ["O", 0.7723, 0.7705, 0.6924], ["Ca", 0.5269, 0.8466, 0.6609], ["N", 0.525, 0.5389, 0.7217], ["O", 0.8745, 0.9174, 0.9092], ["O", 0.9672, 0.429, 0.8005], ["O", 0.849, 0.1335, 0.9064], ["O", 0.5052, 0.2774, 0.6932], ["N", 0.3354, 0.1487, 0.6393], ["Ta", 0.9776, 0.7739, 0.7698], ["O", 0.8375, 0.78, 0.7465], ["O", 0.5148, 0.0218, 0.6404], ["O", 0.1627, 0.9967, 0.9136], ["Ta", 0.504, 0.9284, 0.8899], ["O", 0.2779, 0.7659, 0.7302], ["O", 0.0147, 0.1735, 0.7422], ["O", 0.6019, 0.9058, 0.9224], ["O", 0.1483, 0.3148, 0.6403], ["O", 0.3462, 0.0068, 0.6859], ["Ta", 0.6973, 0.525, 0.9405], ["O", 0.6541, 0.3572, 0.9614], ["Ta", 0.8864, 0.2092, 0.7234], ["O", 0.726, 0.063, 0.8252], ["N", 0.2549, 0.4984, 0.8436], ["N", 0.308, 0.6507, 0.646], ["O", 0.8236, 0.293, 0.6897], ["Ta", 0.6512, 0.9084, 0.7994], ["Ta", 0.2408, 0.9128, 0.7221], ["O", 0.4692, 0.022, 0.9605], ["O", 0.8556, 0.141, 0.6361], ["O", 0.3631, 0.9452, 0.9082], ["Ta", 0.7303, 0.7554, 0.8787], ["Ta", 0.051, 0.0125, 0.887], ["O", 0.2152, 0.4633, 0.7109], ["O", 0.7512, 0.5229, 0.6811], ["O", 0.6647, 0.8829, 0.8699], ["O", 0.9675, 0.0292, 0.9618], ["Ta", 0.0017, 0.1431, 0.6571], ["O", 0.5238, 0.5337, 0.9588], ["N", 0.2245, 0.5136, 0.7707], ["O", 0.1473, 0.1362, 0.6832], ["O", 0.1723, 0.8382, 0.9628], ["O", 0.5305, 0.5147, 0.643], ["O", 0.8432, 0.656, 0.9619], ["O", 0.1102, 0.1604, 0.8028], ["O", 0.8013, 0.1517, 0.961], ["Ta", 0.1677, 0.5036, 0.9447], ["O", 0.7233, 0.1079, 0.7412], ["O", 0.0895, 0.8742, 0.6945], ["N", 0.1579, 0.8248, 0.6398], ["O", 0.0195, 0.5062, 0.9618], ["O", 0.1364, 0.2169, 0.8878], ["Ca", 0.2582, 0.9027, 0.8338], ["O", 0.8883, 0.0908, 0.6915], ["Ta", 0.1556, 0.5526, 0.7348], ["Ta", 0.1208, 0.3684, 0.8727], ["Ta", 0.5265, 0.7056, 0.9382], ["O", 0.9935, 0.5016, 0.6362], ["O", 0.6763, 0.2892, 0.7868], ["Ta", 0.4925, 0.1687, 0.6588], ["O", 0.1466, 0.0147, 0.8525], ["O", 0.201, 0.7066, 0.8106], ["O", 0.4463, 0.2844, 0.7585], ["O", 0.0467, 0.8599, 0.8061], ["O", 0.5167, 0.7545, 0.8177], ["O", 0.3989, 0.8271, 0.8571], ["O", 0.6752, 0.7955, 0.6396], ["Ca", 0.324, 0.4513, 0.6708], ["Ta", 0.4935, 0.1386, 0.7783], ["N", 0.0635, 0.6003, 0.6946], ["Ta", 0.7969, 0.1233, 0.8639], ["Ta", 0.0081, 0.0015, 0.8221], ["N", 0.3451, 0.6564, 0.9578], ["O", 0.1633, 0.352, 0.9612]]}, "structure_after_r2scan": {"lattice_angstrom": [[9.567, 5.524, 0.0], [-9.567, 5.524, 0.0], [0.0, 0.0, 46.787]], "sites_fractional": [["Ga", 0.9977, 0.4952, 0.5973], ["Ga", 0.1668, 0.8307, 0.5991], ["Ga", 0.9983, 0.9935, 0.5981], ["Ga", 0.1652, 0.3304, 0.6007], ["Ga", 0.3291, 0.6613, 0.6046], ["Ga", 0.3317, 0.1639, 0.599], ["Ga", 0.5026, 0.4979, 0.6018], ["Ga", 0.67, 0.8263, 0.6002], ["Ga", 0.5013, 0.0003, 0.5996], ["Ga", 0.6655, 0.3297, 0.5993], ["Ga", 0.8372, 0.6655, 0.5954], ["Ga", 0.8339, 0.1616, 0.5982], ["N", 0.1685, 0.6636, 0.5859], ["N", 0.3347, 0.9978, 0.5854], ["N", 0.1661, 0.1658, 0.5857], ["N", 0.3347, 0.4984, 0.5886], ["N", 0.4994, 0.8287, 0.5887], ["N", 0.4988, 0.3324, 0.5863], ["N", 0.665, 0.6601, 0.5851], ["N", 0.8311, 0.9925, 0.585], ["N", 0.6684, 0.1646, 0.5857], ["N", 0.8306, 0.4942, 0.585], ["N", 0.0032, 0.8319, 0.5839], ["N", 0.0011, 0.3303, 0.5854], ["Ga", 0.1681, 0.667, 0.5445], ["Ga", 0.3336, 0.9997, 0.5441], ["Ga", 0.1669, 0.1672, 0.5442], ["Ga", 0.3337, 0.5004, 0.5456], ["Ga", 0.4993, 0.8321, 0.5456], ["Ga", 0.4997, 0.3339, 0.5445], ["Ga", 0.6654, 0.6657, 0.5439], ["Ga", 0.8327, 0.9985, 0.5439], ["Ga", 0.6668, 0.1664, 0.5441], ["Ga", 0.8327, 0.4986, 0.5435], ["Ga", 0.0013, 0.834, 0.5431], ["Ga", 0.0007, 0.3328, 0.544], ["N", 0.0, 0.5, 0.5305], ["N", 0.1667, 0.8333, 0.5305], ["N", 0.0, 0.0, 0.5305], ["N", 0.1667, 0.3333, 0.5305], ["N", 0.3333, 0.6667, 0.5305], ["N", 0.3333, 0.1667, 0.5305], ["N", 0.5, 0.5, 0.5305], ["N", 0.6667, 0.8333, 0.5305], ["N", 0.5, 0.0, 0.5305], ["N", 0.6667, 0.3333, 0.5305], ["N", 0.8333, 0.6667, 0.5305], ["N", 0.8333, 0.1667, 0.5305], ["Ga", 0.0, 0.5, 0.4887], ["Ga", 0.1667, 0.8333, 0.4887], ["Ga", 0.0, 0.0, 0.4887], ["Ga", 0.1667, 0.3333, 0.4887], ["Ga", 0.3333, 0.6667, 0.4887], ["Ga", 0.3333, 0.1667, 0.4887], ["Ga", 0.5, 0.5, 0.4887], ["Ga", 0.6667, 0.8333, 0.4887], ["Ga", 0.5, 0.0, 0.4887], ["Ga", 0.6667, 0.3333, 0.4887], ["Ga", 0.8333, 0.6667, 0.4887], ["Ga", 0.8333, 0.1667, 0.4887], ["N", 0.1667, 0.6667, 0.475], ["N", 0.3333, 1.0, 0.475], ["N", 0.1667, 0.1667, 0.475], ["N", 0.3333, 0.5, 0.475], ["N", 0.5, 0.8333, 0.475], ["N", 0.5, 0.3333, 0.475], ["N", 0.6667, 0.6667, 0.475], ["N", 0.8333, 1.0, 0.475], ["N", 0.6667, 0.1667, 0.475], ["N", 0.8333, 0.5, 0.475], ["N", 0.0, 0.8333, 0.475], ["N", 1.0, 0.3333, 0.475], ["Ga", 0.1667, 0.6667, 0.4332], ["Ga", 0.3333, 1.0, 0.4332], ["Ga", 0.1667, 0.1667, 0.4332], ["Ga", 0.3333, 0.5, 0.4332], ["Ga", 0.5, 0.8333, 0.4332], ["Ga", 0.5, 0.3333, 0.4332], ["Ga", 0.6667, 0.6667, 0.4332], ["Ga", 0.8333, 1.0, 0.4332], ["Ga", 0.6667, 0.1667, 0.4332], ["Ga", 0.8333, 0.5, 0.4332], ["Ga", 0.0, 0.8333, 0.4332], ["Ga", 1.0, 0.3333, 0.4332], ["N", 0.0, 0.5, 0.4195], ["N", 0.1667, 0.8333, 0.4195], ["N", 0.0, 0.0, 0.4195], ["N", 0.1667, 0.3333, 0.4195], ["N", 0.3333, 0.6667, 0.4195], ["N", 0.3333, 0.1667, 0.4195], ["N", 0.5, 0.5, 0.4195], ["N", 0.6667, 0.8333, 0.4195], ["N", 0.5, 0.0, 0.4195], ["N", 0.6667, 0.3333, 0.4195], ["N", 0.8333, 0.6667, 0.4195], ["N", 0.8333, 0.1667, 0.4195], ["Ga", 0.0, 0.5, 0.3776], ["Ga", 0.1667, 0.8333, 0.3776], ["Ga", 0.0, 0.0, 0.3776], ["Ga", 0.1667, 0.3333, 0.3776], ["Ga", 0.3333, 0.6667, 0.3776], ["Ga", 0.3333, 0.1667, 0.3776], ["Ga", 0.5, 0.5, 0.3776], ["Ga", 0.6667, 0.8333, 0.3776], ["Ga", 0.5, 0.0, 0.3776], ["Ga", 0.6667, 0.3333, 0.3776], ["Ga", 0.8333, 0.6667, 0.3776], ["Ga", 0.8333, 0.1667, 0.3776], ["N", 0.1667, 0.6667, 0.364], ["N", 0.3333, 1.0, 0.364], ["N", 0.1667, 0.1667, 0.364], ["N", 0.3333, 0.5, 0.364], ["N", 0.5, 0.8333, 0.364], ["N", 0.5, 0.3333, 0.364], ["N", 0.6667, 0.6667, 0.364], ["N", 0.8333, 1.0, 0.364], ["N", 0.6667, 0.1667, 0.364], ["N", 0.8333, 0.5, 0.364], ["N", 0.0, 0.8333, 0.364], ["N", 1.0, 0.3333, 0.364], ["H", 0.3333, 1.0, 0.3422], ["H", 0.1667, 0.1667, 0.3422], ["H", 0.3333, 0.5, 0.3422], ["H", 0.5, 0.8333, 0.3422], ["H", 0.6667, 0.6667, 0.3422], ["H", 0.6667, 0.1667, 0.3422], ["H", 0.8333, 0.5, 0.3422], ["H", 0.0, 0.8333, 0.3422], ["H", 1.0, 0.3333, 0.3422], ["Ga", 0.9999, 0.5027, 0.0016], ["Ga", 0.1666, 0.8347, 0.0017], ["Ga", 0.9976, 0.0065, 0.9995], ["Ga", 0.1666, 0.3348, 0.0011], ["Ga", 0.3386, 0.6732, 0.9995], ["Ga", 0.3315, 0.168, 0.9998], ["Ga", 0.5008, 0.5056, 0.9989], ["Ga", 0.6709, 0.8372, 0.0015], ["Ga", 0.4984, 0.0049, 0.9993], ["Ga", 0.6638, 0.3368, 0.0002], ["Ga", 0.8361, 0.6711, 0.0009], ["Ga", 0.8301, 0.1688, 0.9999], ["N", 0.1694, 0.6687, 0.014], ["N", 0.3322, 0.0029, 0.0147], ["N", 0.1663, 0.1693, 0.0135], ["N", 0.3351, 0.5038, 0.0135], ["N", 0.5016, 0.8389, 0.0135], ["N", 0.4968, 0.3371, 0.0131], ["N", 0.6678, 0.6675, 0.0143], ["N", 0.8333, 0.0057, 0.015], ["N", 0.6649, 0.1711, 0.0134], ["N", 0.8338, 0.5021, 0.014], ["N", 0.0005, 0.8397, 0.0132], ["N", 0.9985, 0.334, 0.0137], ["Ga", 0.1677, 0.667, 0.0556], ["Ga", 0.3338, 0.0008, 0.0557], ["Ga", 0.1667, 0.1667, 0.0553], ["Ga", 0.3342, 0.5008, 0.0552], ["Ga", 0.4999, 0.8344, 0.0552], ["Ga", 0.4992, 0.334, 0.055], ["Ga", 0.6665, 0.6663, 0.0556], ["Ga", 0.8335, 0.001, 0.0559], ["Ga", 0.6663, 0.167, 0.0552], ["Ga", 0.8332, 0.5, 0.0556], ["Ga", 1.0, 0.8347, 0.0553], ["Ga", 0.9994, 0.3328, 0.0555], ["N", 0.0, 0.5, 0.0692], ["N", 0.1667, 0.8333, 0.0692], ["N", 0.0, 0.0, 0.0692], ["N", 0.1667, 0.3333, 0.0692], ["N", 0.3333, 0.6667, 0.0692], ["N", 0.3333, 0.1667, 0.0692], ["N", 0.5, 0.5, 0.0692], ["N", 0.6667, 0.8333, 0.0692], ["N", 0.5, 0.0, 0.0692], ["N", 0.6667, 0.3333, 0.0692], ["N", 0.8333, 0.6667, 0.0692], ["N", 0.8333, 0.1667, 0.0692], ["Ga", 0.0, 0.5, 0.111], ["Ga", 0.1667, 0.8333, 0.111], ["Ga", 0.0, 0.0, 0.111], ["Ga", 0.1667, 0.3333, 0.111], ["Ga", 0.3333, 0.6667, 0.111], ["Ga", 0.3333, 0.1667, 0.111], ["Ga", 0.5, 0.5, 0.111], ["Ga", 0.6667, 0.8333, 0.111], ["Ga", 0.5, 0.0, 0.111], ["Ga", 0.6667, 0.3333, 0.111], ["Ga", 0.8333, 0.6667, 0.111], ["Ga", 0.8333, 0.1667, 0.111], ["N", 0.1667, 0.6667, 0.1247], ["N", 0.3333, 1.0, 0.1247], ["N", 0.1667, 0.1667, 0.1247], ["N", 0.3333, 0.5, 0.1247], ["N", 0.5, 0.8333, 0.1247], ["N", 0.5, 0.3333, 0.1247], ["N", 0.6667, 0.6667, 0.1247], ["N", 0.8333, 1.0, 0.1247], ["N", 0.6667, 0.1667, 0.1247], ["N", 0.8333, 0.5, 0.1247], ["N", 0.0, 0.8333, 0.1247], ["N", 1.0, 0.3333, 0.1247], ["Ga", 0.1667, 0.6667, 0.1665], ["Ga", 0.3333, 1.0, 0.1665], ["Ga", 0.1667, 0.1667, 0.1665], ["Ga", 0.3333, 0.5, 0.1665], ["Ga", 0.5, 0.8333, 0.1665], ["Ga", 0.5, 0.3333, 0.1665], ["Ga", 0.6667, 0.6667, 0.1665], ["Ga", 0.8333, 1.0, 0.1665], ["Ga", 0.6667, 0.1667, 0.1665], ["Ga", 0.8333, 0.5, 0.1665], ["Ga", 0.0, 0.8333, 0.1665], ["Ga", 1.0, 0.3333, 0.1665], ["N", 0.0, 0.5, 0.1802], ["N", 0.1667, 0.8333, 0.1802], ["N", 0.0, 0.0, 0.1802], ["N", 0.1667, 0.3333, 0.1802], ["N", 0.3333, 0.6667, 0.1802], ["N", 0.3333, 0.1667, 0.1802], ["N", 0.5, 0.5, 0.1802], ["N", 0.6667, 0.8333, 0.1802], ["N", 0.5, 0.0, 0.1802], ["N", 0.6667, 0.3333, 0.1802], ["N", 0.8333, 0.6667, 0.1802], ["N", 0.8333, 0.1667, 0.1802], ["Ga", 0.0, 0.5, 0.222], ["Ga", 0.1667, 0.8333, 0.222], ["Ga", 0.0, 0.0, 0.222], ["Ga", 0.1667, 0.3333, 0.222], ["Ga", 0.3333, 0.6667, 0.222], ["Ga", 0.3333, 0.1667, 0.222], ["Ga", 0.5, 0.5, 0.222], ["Ga", 0.6667, 0.8333, 0.222], ["Ga", 0.5, 0.0, 0.222], ["Ga", 0.6667, 0.3333, 0.222], ["Ga", 0.8333, 0.6667, 0.222], ["Ga", 0.8333, 0.1667, 0.222], ["N", 0.1667, 0.6667, 0.2357], ["N", 0.3333, 1.0, 0.2357], ["N", 0.1667, 0.1667, 0.2357], ["N", 0.3333, 0.5, 0.2357], ["N", 0.5, 0.8333, 0.2357], ["N", 0.5, 0.3333, 0.2357], ["N", 0.6667, 0.6667, 0.2357], ["N", 0.8333, 1.0, 0.2357], ["N", 0.6667, 0.1667, 0.2357], ["N", 0.8333, 0.5, 0.2357], ["N", 0.0, 0.8333, 0.2357], ["N", 1.0, 0.3333, 0.2357], ["H", 0.3333, 1.0, 0.2575], ["H", 0.1667, 0.1667, 0.2575], ["H", 0.3333, 0.5, 0.2575], ["H", 0.5, 0.8333, 0.2575], ["H", 0.6667, 0.6667, 0.2575], ["H", 0.6667, 0.1667, 0.2575], ["H", 0.8333, 0.5, 0.2575], ["H", 0.0, 0.8333, 0.2575], ["H", 1.0, 0.3333, 0.2575], ["O", 0.141, 0.476, 0.9052], ["N", 0.5906, 0.6224, 0.8576], ["Ta", 0.4464, 0.664, 0.8543], ["Ca", 0.5031, 0.9035, 0.739], ["N", 0.9375, 0.3976, 0.7399], ["N", 0.1143, 0.9205, 0.7491], ["Ta", 0.8642, 0.4671, 0.7026], ["O", 0.617, 0.8087, 0.7608], ["Ta", 0.1131, 0.4803, 0.8149], ["Ta", 0.1647, 0.986, 0.6603], ["Ca", 0.7335, 0.2577, 0.9233], ["O", 0.8369, 0.9196, 0.8003], ["Ta", 0.8249, 0.4424, 0.7743], ["O", 0.6325, 0.3037, 0.6379], ["O", 0.3546, 0.0743, 0.8066], ["N", 0.6838, 0.8432, 0.9618], ["O", 0.3148, 0.1461, 0.9606], ["N", 0.9788, 0.3171, 0.8522], ["O", 0.449, 0.6962, 0.897], ["O", 0.7546, 0.4669, 0.9103], ["O", 0.5338, 0.9869, 0.7847], ["Ta", 0.8252, 0.0183, 0.939], ["O", 0.9134, 0.8024, 0.8679], ["O", 0.0145, 0.6346, 0.7594], ["Ca", 0.9742, 0.9707, 0.7173], ["Ca", 0.2154, 0.2979, 0.762], ["Ta", 0.5433, 0.3758, 0.7265], ["O", 0.4023, 0.0374, 0.7412], ["O", 0.8119, 0.5895, 0.7903], ["N", 0.6433, 0.1234, 0.8768], ["O", 0.9401, 0.0473, 0.8539], ["N", 0.0164, 0.9978, 0.6383], ["O", 0.6622, 0.6625, 0.9154], ["Ta", 0.6417, 0.7205, 0.7259], ["Ta", 0.3058, 0.9908, 0.9426], ["Ta", 0.1342, 0.6507, 0.6565], ["O", 0.8445, 0.6781, 0.6344], ["O", 0.5426, 0.79, 0.7056], ["N", 0.7318, 0.4448, 0.7362], ["Ta", 0.7066, 0.6482, 0.6589], ["O", 0.7621, 0.7707, 0.6921], ["Ca", 0.528, 0.8485, 0.6612], ["N", 0.5121, 0.5285, 0.7196], ["O", 0.8825, 0.9287, 0.9089], ["O", 0.9265, 0.3971, 0.8008], ["O", 0.8666, 0.1523, 0.9046], ["O", 0.5032, 0.269, 0.6934], ["N", 0.3331, 0.1439, 0.6394], ["Ta", 0.9611, 0.7662, 0.7705], ["O", 0.8247, 0.7711, 0.7457], ["O", 0.5138, 0.0187, 0.6397], ["O", 0.1645, 0.9793, 0.9129], ["Ta", 0.5181, 0.937, 0.8878], ["O", 0.2654, 0.7547, 0.7342], ["O", 0.0034, 0.1652, 0.7427], ["O", 0.6152, 0.9182, 0.9215], ["O", 0.1541, 0.3183, 0.6413], ["O", 0.3427, 0.9963, 0.6859], ["Ta", 0.6982, 0.5278, 0.9404], ["O", 0.6563, 0.3602, 0.9611], ["Ta", 0.8788, 0.2054, 0.7239], ["O", 0.7388, 0.0692, 0.8235], ["N", 0.2671, 0.4899, 0.8464], ["N", 0.3063, 0.6531, 0.6464], ["O", 0.8215, 0.2929, 0.6899], ["Ta", 0.6555, 0.9124, 0.7975], ["Ta", 0.2284, 0.8992, 0.7223], ["O", 0.4735, 0.0181, 0.961], ["O", 0.8611, 0.1461, 0.6359], ["O", 0.385, 0.9608, 0.9076], ["Ta", 0.7377, 0.7647, 0.8794], ["Ta", 0.0584, 0.0034, 0.8861], ["O", 0.2077, 0.4544, 0.7172], ["O", 0.753, 0.5261, 0.6814], ["O", 0.6816, 0.9009, 0.8692], ["O", 0.9716, 0.0356, 0.9618], ["Ta", 0.0044, 0.1466, 0.6576], ["O", 0.5277, 0.5394, 0.9585], ["N", 0.1903, 0.496, 0.7768], ["O", 0.1442, 0.1326, 0.684], ["O", 0.1798, 0.8352, 0.9624], ["O", 0.5255, 0.5138, 0.6432], ["O", 0.8456, 0.6578, 0.9615], ["O", 0.1192, 0.1736, 0.8025], ["O", 0.8095, 0.1619, 0.9602], ["Ta", 0.1726, 0.5071, 0.9446], ["O", 0.7131, 0.0951, 0.74], ["O", 0.0832, 0.8694, 0.6938], ["N", 0.153, 0.8226, 0.6396], ["O", 0.0246, 0.5088, 0.9619], ["O", 0.1502, 0.2075, 0.8882], ["Ca", 0.2407, 0.8775, 0.8334], ["O", 0.8878, 0.0937, 0.6914], ["Ta", 0.142, 0.5445, 0.7401], ["Ta", 0.1358, 0.3612, 0.8742], ["Ta", 0.5332, 0.7163, 0.9377], ["O", 0.9956, 0.5035, 0.6365], ["O", 0.6522, 0.2845, 0.7869], ["Ta", 0.4892, 0.1621, 0.659], ["O", 0.1486, 0.0087, 0.8509], ["O", 0.147, 0.6521, 0.8219], ["O", 0.429, 0.2749, 0.7579], ["O", 0.0441, 0.8577, 0.8057], ["O", 0.5281, 0.7602, 0.8175], ["O", 0.405, 0.8302, 0.8561], ["O", 0.6719, 0.7938, 0.6393], ["Ca", 0.3228, 0.4635, 0.6744], ["Ta", 0.4761, 0.1285, 0.7783], ["N", 0.0619, 0.5991, 0.6955], ["Ta", 0.8092, 0.1282, 0.8616], ["Ta", 0.0168, 0.0094, 0.8201], ["N", 0.352, 0.6615, 0.9576], ["O", 0.1709, 0.3575, 0.9613]]}, "definitions": "The barrier for holes is the channel's valence edge less the insulator's, and that for electrons is the insulator's conduction edge less the channel's. By our own rule, the glass's valence edge passes over one filled level for every 20 anions, which in oxides usually puts it 0.2 to 0.7 eV under the highest, and with nitrogen can put it further. Its conduction edge passes over up to as many empty levels that are spread over fewer than ten atoms.", "run_times": ["r²SCAN and HSE06 on the channel's crystal (4 atoms): 11 s on 16 vCPUs (Intel Xeon).", "melt, quench and vibrations of the glass with PET-MAD, 6 runs (105 atoms): 1,223 to 2,577 s each on 4 vCPUs (AMD EPYC, Intel Xeon).", "r²SCAN relaxation of the glass in the DFT code, 6 runs (105 atoms): 438 to 1,226 s each on 16 vCPUs (Intel Xeon).", "levels of the glass in the DFT code, once with HSE06 and twice with dielectric-dependent PBE0, 6 runs (105 atoms): 366 to 1,167 s each on 16 vCPUs (Intel Xeon).", "melt and quench of the insulator on the channel with PET-MAD, 10 runs (281 atoms): 784 to 1,726 s each on 16 vCPUs (AMD EPYC, Intel Xeon).", "r²SCAN relaxation of the stack in the DFT code, 10 runs (371 atoms): 532 to 1,180 s each on 16 vCPUs (Intel Xeon)."]}